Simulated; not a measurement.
{"formula": "Ba2TiSe3S", "space_group": "Immm", "property": "relaxed structure and formation energy", "method": {"name": "r²SCAN+rVV10", "program": "dft", "known_error": "On compounds with a large volume per atom in our tests, it missed measured formation enthalpies by 0.06 eV per atom and volumes by 1.7% on average. Its competing phases and elements may have used any of our builds. Put on one zero, their energies agreed within 0.13 meV per atom in nine of ten, but about one magnetic run in fifty ended in another state."}, "notes": ["A learned potential took the relaxation's first steps, and DFT finished it. No distortion of lower symmetry was looked for, except any that an order of spins or orbitals brings, so the crystal may be unstable against one.", "The hull is built from a list of measured and predicted phases of these elements, in the same method. Most of those were relaxed by a learned potential and then loosely by DFT, which in a few left the potential's cell as it was.", "In our tests the cohesive energies of 22 transition metals missed by 0.4 eV per atom on average, and a compound carries its elements' errors in proportion.", "A label such as Se1 counts that element's sites, in the structure's order.", "The formation energy is relative to bcc Ba, ω-Ti (lower in r²SCAN+rVV10 than its usual form), trigonal Se and orthorhombic S₈.", "Our list of phases has no other structure of this formula, so none was compared."], "caution": "Some of these results are doubtful; see the notes after them.", "values": {"formation_energy_eV_per_atom": -2.0, "energy_above_hull_meV_per_atom": 25, "cohesive_energy_eV_per_atom": 4.94, "band_gap_eV": 0.0, "states_at_fermi_level_per_eV_per_atom": 0.03, "unenhanced_sommerfeld_coefficient_mJ_per_K2_per_mol_of_atoms": 0.08, "density_g_per_cm3": 5.09, "volume_Å3_per_atom": 27.59, "magnetic_order": "none", "dimensions_of_bonding": 3, "is_polar": false, "nearest_neighbours_Å": {"Ti–S": 2.38, "Ti–Se": 2.48, "Ba–Se": 3.23}, "neighbours": {"Ba": "7 Se (1 at 3.23, 2 at 3.31 and 4 at 3.46 Å) and 2 S at 3.39 Å", "Ti": "2 S at 2.38 Å and 4 Se (2 at 2.48 and 2 at 2.63 Å) [TiS₂Se₄ octahedron]", "Se1": "2 Ti at 2.48 Å (180° apart) and 4 Ba at 3.31 Å", "Se2": "1 Ti at 2.63 Å and 5 Ba (1 at 3.23 and 4 at 3.46 Å)", "S": "2 Ti at 2.38 Å (180° apart) and 4 Ba at 3.39 Å"}, "lowest_mixture_of_other_formulas": [{"formula": "Ba2TiSe4", "space_group": "P2_1/m", "share_of_atoms": 0.5, "formation_energy_eV_per_atom": -1.971, "structure_is_from": "Alexandria"}, {"formula": "Ba2TiSe2S2", "space_group": "I4/mmm", "share_of_atoms": 0.5, "formation_energy_eV_per_atom": -2.079, "structure_is_by_analogy": true}], "energy_above_that_mixture_meV_per_atom": 25}, "structure": {"cell": {"a": 4.757, "b": 4.969, "c": 16.338}, "sites": [["Ba", "4i", 0, 0, 0.3589], ["Ti", "2a", 0, 0, 0], ["Se", "2d", 0.5, 0, 0.5], ["Se", "4i", 0, 0, 0.1612], ["S", "2b", 0, 0.5, 0.5]], "relaxed_in": "r²SCAN+rVV10", "before_relaxation": {"source": "a calculated one from the Alexandria database", "space_group": "Immm", "cell": {"a": 4.789, "b": 5.012, "c": 16.591}, "sites": [["Ba", "4i", 0, 0, 0.3583], ["Ti", "2a", 0, 0, 0], ["Se", "2d", 0.5, 0, 0.5], ["Se", "4i", 0, 0, 0.1606], ["S", "2b", 0, 0.5, 0.5]]}}, "notes_on_the_results": {"notes": ["The states at the Fermi level are averaged over about 0.1 eV. Its bands overlap so little that this average may be what gives it most of them, so they and the Sommerfeld coefficient are only rough.", "Through its 7 Se and 2 S, Ba shares faces with 5 Ba and 4 Ti, edges with 4 Ba, and corners with 8 Ba and 1 Ti. Through its 4 Se and 2 S, Ti shares faces with 8 Ba, and corners with 2 Ba and 4 Ti (Ti–S/Se–Ti 180°).", "No lower state came from starting with parallel spins.", "Any gap is under 0.05 eV, as the valence and conduction bands touch or nearly do. They are at most 0.01 eV apart.", "Its bands, in r²SCAN+rVV10, touch or overlap only slightly, and that functional can close a real gap."]}, "run_times": {"relaxation_and_ground_state": ["The learned potential PET-MAD, first guess at the structure, which DFT may not use (7 atoms): 11 s on 4 vCPUs (AMD EPYC).", "r²SCAN+rVV10 single point, 6 runs (7 atoms): from 11 s (64 k-points, spin-polarised) to 28 s (200 k-points, spin-polarised, light settings) on 4 vCPUs (AMD EPYC), summing to 1.8 min.", "r²SCAN+rVV10 relaxation (7 atoms, 240 k-points, 5 steps): 10 s on 16 vCPUs (AMD EPYC).", "r²SCAN+rVV10 single point with band energies, 2 runs (7 atoms, 240 k-points): 14 s (bands at 221 k-points) and 21 s (bands at 627 k-points) on 16 vCPUs (AMD EPYC).", "r²SCAN+rVV10 single point with band energies (7 atoms, 240 k-points, bands at 9 k-points): 15 s on 4 vCPUs (AMD EPYC).", "Together these used 21 vCPU-minutes."]}}